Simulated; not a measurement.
{"formula": "MnOCl", "space_group": "P2_1/m", "property": "electric field gradients and quadrupole couplings", "method": {"name": "r²SCAN+U+rVV10 (U = 1.7 eV on Mn)", "program": "dft", "known_error": "In our tests on 74 crystals, none a known magnet or with a U, 83 quadrupole couplings lay typically 10% from the measured ones, but small ones can be far off, and in four salts with nearly degenerate d orbitals Fe's Mössbauer splittings were mostly 1.6 to 3 times too large."}, "notes": ["The gradients are for atoms at rest. Vzz is the tensor's principal value of largest size. A coupling is the size of eQVzz/h, for the isotope's tabulated quadrupole moment Q (Stone, IAEA, INDC(NDS)-0833, 2021).", "The gradients are those of the magnetic state, whose order, uneven filling of the orbitals or slight distortion can give a site a gradient or an asymmetry that the structure's symmetry forbids. Where it makes a site's atoms differ, the largest is given. An NQR line leaves out the hyperfine field of that order, which would split it.", "The remaining notes are on the crystal's structure and ground state.", "In our tests on oxides, the gap in r²SCAN with a U missed measured ones by 0.5 eV on average, and was about as often too wide as too narrow.", "r²SCAN+U+rVV10 can choose the wrong magnetic order, or give one to a crystal that really has none."], "caution": "Some of these results are doubtful; see the notes after them.", "values": {"sites": {"Mn": {"Vzz_1e21_V_per_m2": 1.27, "asymmetry": 0.38, "isotope": "55Mn", "quadrupole_coupling_size_MHz": 10.1, "highest_NQR_line_MHz": 2.96}, "O": {"Vzz_1e21_V_per_m2": -5.05, "asymmetry": 0.64, "isotope": "17O", "quadrupole_coupling_size_MHz": 3.12, "highest_NQR_line_MHz": 0.878}, "Cl": {"Vzz_1e21_V_per_m2": -10.3, "asymmetry": 0.98, "isotope": "35Cl", "quadrupole_coupling_size_MHz": 20.3, "highest_NQR_line_MHz": 11.7}}}, "structure": {"cell": {"a": 3.431, "b": 3.731, "c": 7.842, "beta": 97.02}, "sites": [["Mn", "2e", 0.2121, 0.25, 0.1187], ["O", "2e", 0.7736, 0.25, 0.9399], ["Cl", "2e", 0.7211, 0.25, 0.3317]], "relaxed_in": "r²SCAN+U+rVV10 (U = 1.7 eV on Mn)", "starting_structure": "a calculated one from the Alexandria database"}, "ground_state": {"method": "r²SCAN+U+rVV10", "program": "dft", "energy_above_hull_meV_per_atom": 61, "magnetic_order": "antiferromagnetic"}, "notes_on_the_results": {"notes": ["By Löwdin's projections, Cl's p orbital along the axis of Vzz holds 1.94 electrons, and the two across it 1.78 each on average. These counts move charge from anions to cations, so they compare only between sites with like neighbours, and to about 0.03 electron. In our tests an imbalance of under 0.2 electron followed the gradient poorly.", "Where the asymmetry is near 1, Vzz's sign and axis say little.", "The remaining notes are on the crystal's structure and ground state.", "An estimate puts this formula's other structure higher. It rests on a stored DFT result in the DFT code's r²SCAN+U, shifted by a fit to the scale of the DFT code's r²SCAN+U+rVV10. Only the shift depends on a structure that a learned potential relaxed.", "The electrons with a U may settle in several states, and this is the lowest that a search found in this cell."]}, "run_times": {"this_property": ["r²SCAN+U+rVV10 single point with electric field gradients (12 atoms, 200 k-points, spin-polarised): 23 s on 16 vCPUs (Intel Xeon).", "r²SCAN+U+rVV10 single point (12 atoms, 200 k-points, spin-polarised): 16 s on 16 vCPUs (AMD EPYC).", "Together these used 10 vCPU-minutes."]}}